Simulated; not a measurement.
{"formula": "YAg5Zn2", "space_group": "Immm", "property": "plasma frequency and Fermi velocity", "method": {"name": "r²SCAN", "program": "The DFT code and BoltzTraP2 26.3.1", "known_error": "In our tests on 28 metals, its plasma frequencies missed the measured ones by 13% in the median and were mostly too high, most of all in the magnets Fe and FeSn, at 1.7 and 2.6 times the measured."}, "notes": ["BoltzTraP2 interpolated the bands from 1642 irreducible k-points. The sums over the Fermi surface are at 300 K, without spin–orbit coupling. The plasma frequency is Drude's, unscreened. All electrons are taken to have one mean free path λ, which isn't calculated. Correlations that make electrons heavier are left out."], "values": {"plasma_frequency_eV": 5.43, "rms_fermi_velocity_1e5_m_per_s": 7.51, "resistivity_times_mean_free_path_1e-16_ohm_m2": 13.5, "lowest_plasma_frequency_eV": 5.07, "highest_plasma_frequency_eV": 5.83, "resistivity_times_mean_free_path_along_best_axis_1e-16_ohm_m2": 12.5, "resistivity_times_mean_free_path_along_worst_axis_1e-16_ohm_m2": 15.1}, "structure": {"cell": {"a": 3.794, "b": 7.827, "c": 10.083}, "sites": [["Y", "2a", 0, 0, 0], ["Ag", "2d", 0.5, 0, 0.5], ["Ag", "8l", 0, 0.1968, 0.3574], ["Zn", "4j", 0.5, 0, 0.2372]], "relaxed_in": "r²SCAN", "starting_structure": "a calculated one from the Alexandria database"}, "ground_state": {"method": "r²SCAN", "program": "dft", "energy_above_hull_meV_per_atom": 81, "magnetic_order": "none"}, "notes_on_the_results": {"notes": ["The plasma frequency is 5.83 eV along b, 5.37 along a and 5.07 along c, with a root mean square of 5.43. On their own k-mesh, these sums have 0.37 states per eV and atom at the Fermi level.", "The resistivity times λ is 12.5 × 10⁻¹⁶ Ω m² along b, 13.2 along a and 15.1 along c, with a harmonic mean of 13.5."]}, "run_times": {"this_property": ["r²SCAN single point with band energies (8 atoms, 288 k-points, bands at 98 k-points): 16 s on 4 vCPUs (Intel Xeon).", "r²SCAN single point with band energies, 7 runs (8 atoms, 288 k-points): from 10 s (bands at 320 k-points) to 27 s (bands at 821 k-points) on 16 vCPUs (AMD EPYC), summing to 1.7 min.", "BoltzTraP2, band interpolation and Boltzmann transport, 4 runs (8 atoms, 5 bands): from 8 s (268 irreducible k-points) to 21 s (1,642 irreducible k-points) on 4 vCPUs (AMD EPYC), summing to 51 s.", "Together these used 32 vCPU-minutes."]}}